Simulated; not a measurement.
{"formula": "Ca10Ge16B6O51", "space_group": "Pba2", "property": "a calculation that gave no result", "of": "relaxed structure and ground state", "method": {"name": "PBE", "program": "VASP 6.6.1", "in_general": "The crystal is relaxed with density functional theory in VASP, a plane-wave PAW code, using PBE, a GGA functional, with spin. DFT starts from a learned potential's guess (PET-MAD or PET-OMat) where that lies near the starting structure, and from the starting structure too where the guess goes far. A few collinear magnetic orders are tried wherever a moment survives, and the relaxation keeps the starting symmetry unless such an order lowers it. All this is at 0 K, for perfectly ordered crystals, without zero-point energy, spin–orbit coupling, a Hubbard U or long-range dispersion forces. VASP gives the energies, forces and stresses, and our own optimiser moves the atoms and the cell, with the stress corrected for the finite cutoff."}, "notes": ["Its times may leave out other runs that it had begun."], "structure": {"relaxed_in": null, "starting_structure": "a measured one from the Crystallography Open Database", "before_relaxation": {"space_group": "Pba2", "cell": {"a": 15.119, "b": 26.338, "c": 4.714}, "sites": [["Ca", "4c", 0.0071, 0.0986, 0], ["Ca", "4c", 0.1161, 0.7956, 0.0095], ["Ca", "4c", 0.138, 0.6457, 0.9988], ["Ca", "4c", 0.1468, 0.2235, 0.0119], ["Ca", "4c", 0.2459, 0.9247, 0.0261], ["Ge", "4c", 0.0088, 0.7155, 0.5107], ["Ge", "4c", 0.0412, 0.4223, 0.517], ["Ge", "4c", 0.0807, 0.3461, 0.018], ["Ge", "4c", 0.1074, 0.9942, 0.511], ["Ge", "4c", 0.147, 0.5252, 0.5138], ["Ge", "4c", 0.1885, 0.1293, 0.5162], ["Ge", "4c", 0.2154, 0.0493, 0.0168], ["Ge", "4c", 0.2147, 0.3232, 0.5212], ["B", "4c", 0.0198, 0.1785, 0.4807], ["B", "4c", 0.1249, 0.8808, 0.4898], ["B", "4c", 0.2007, 0.7227, 0.5388], ["O", "2a", 0, 0, 0.6728], ["O", "4c", 0.0018, 0.3822, 0.7872], ["O", "4c", 0.0064, 0.2285, 0.3211], ["O", "4c", 0.0176, 0.6677, 0.2529], ["O", "4c", 0.0253, 0.1812, 0.7718], ["O", "4c", 0.0499, 0.854, 0.3587], ["O", "4c", 0.057, 0.5561, 0.3537], ["O", "4c", 0.0675, 0.2891, 0.7823], ["O", "4c", 0.1031, 0.158, 0.3273], ["O", "4c", 0.1071, 0.47, 0.6805], ["O", "4c", 0.1112, 0.4007, 0.2461], ["O", "4c", 0.1114, 0.7183, 0.6914], ["O", "4c", 0.1118, 0.0413, 0.2458], ["O", "4c", 0.1161, 0.9351, 0.3399], ["O", "4c", 0.1291, 0.8822, 0.7827], ["O", "4c", 0.1448, 0.0909, 0.7845], ["O", "4c", 0.1466, 0.3016, 0.2507], ["O", "4c", 0.1763, 0.3639, 0.7859], ["O", "4c", 0.1844, 0.9942, 0.7861], ["O", "4c", 0.1877, 0.5651, 0.7825], ["O", "4c", 0.2009, 0.7224, 0.2555], ["O", "4c", 0.2032, 0.8576, 0.3379], ["O", "4c", 0.2208, 0.5046, 0.2487], ["O", "4c", 0.2399, 0.7699, 0.6934], ["O", "4c", 0.2451, 0.6028, 0.2493], ["O", "4c", 0.2478, 0.1779, 0.6922]]}}, "notes_on_the_results": {"notes": ["It was stopped before it finished."]}, "run_times": {"this_calculation": ["The learned potential PET-MAD, first guess at the structure, which DFT may not use (166 atoms): 63 s on 4 vCPUs (Intel Xeon).", "VASP, PBE single point (166 atoms, 4 k-points, spin-polarised, light settings): 2.2 h on 32 vCPUs (Intel Xeon).", "The learned potential PET-OMat, finite-difference Hessian to precondition DFT's relaxation (166 atoms): 79 s on 4 vCPUs (Intel Xeon).", "VASP, PBE relaxation, unfinished (166 atoms, 4 k-points): 10 h on 32 vCPUs (AMD EPYC).", "Together these used 391 vCPU-hours."]}}